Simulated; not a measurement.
{"formula": "SrYF5", "space_group": "C2/c", "property": "point defect", "of": {"defect": "Zr on Y's site"}, "method": {"name": "HSE06 supercell at one k-point, with the atoms held where r²SCAN left them after a search in PBEsol, and corrected for its size", "program": "VASP 6.6.1, with our DFT code for the band gap and the permittivities, and pydefect 0.10.1 for the correction"}, "notes": ["Charges from +1 to −1 were calculated, in a supercell of 56 atoms whose images lie 9.8 Å apart. There, at one mean-value k-point, away from Γ, VASP relaxed eleven defect structures with PBEsol, and then, with r²SCAN, the best at each charge that the defect held. A relaxation stops, often at its first step in the second functional, once it is predicted to gain under 4 meV more in the first or 8 meV in the second, and that gain is counted. One that runs out of steps may have up to 50 meV left. The size correction (after Kumagai and Oba) uses a static permittivity of 8 to 32 by axis.", "Where Zr has a partly filled d or f shell, its levels are less sure, since its structures and spins come from semilocal functionals, and a hybrid too can misplace such a shell.", "Each charge's spin was chosen at a k-point that splits degenerate levels, and in PBEsol unless another came close there, so a higher one may be the true one. Only the nearest neighbours are listed, so longer bonds may be left out.", "The remaining notes are on the crystal's structure and ground state.", "The gap of a halide in r²SCAN is typically 25 to 35% too narrow, by our tests."], "caution": "Some of these results are doubtful; see the notes after them.", "structure": {"cell": {"a": 4.289, "b": 15.66, "c": 5.673, "beta": 93.2}, "sites": [["Sr", "4e", 0, 0.1766, 0.25], ["Y", "4e", 0, 0.4239, 0.25], ["F", "4e", 0, 0.8757, 0.25], ["F", "8f", 0.0081, 0.3106, 0.0007], ["F", "8f", 0.2354, 0.4617, 0.6028]], "relaxed_in": "r²SCAN", "starting_structure": "a calculated one, made by putting other elements into a structure from the Materials Project or the Crystallography Open Database and relaxing it with the learned potential PET-OMat"}, "values": {"host_band_gap_eV": 9.48, "stable_charges": [1, 0, -1], "transition_levels": [{"charges": "+1/0", "above_valence_band_eV": 7.1, "below_conduction_band_eV": 2.38}, {"charges": "0/-1", "above_valence_band_eV": 9.18, "below_conduction_band_eV": 0.31}]}, "ground_state": {"method": "r²SCAN", "program": "our DFT code", "energy_above_hull_meV_per_atom": 16, "magnetic_order": "none"}, "notes_on_the_results": {"notes": ["VASP then ran HSE06 on three of the defect's structures and on the perfect cell, with the atoms held. Those are the states that were stable in r²SCAN or might become so, with any other spin that lay lowest in PBEsol but that neither of the two could hold, and the hybrid hasn't tested any other charge. The valence-band top is the perfect cell's highest level, moved by r²SCAN's step from its k-point to the true top, and the gap of 9.5 eV is HSE06's by our DFT code.", "As the Fermi level rises through the gap, the defect's charge goes from +1 to 0, then −1. (+1/0) lies 7.10 eV above the valence-band top and 2.38 eV below the conduction-band bottom. (0/−1) lies 9.18 eV above the valence-band top and 0.31 eV below the conduction-band bottom.", "Counting from the valence-band top, the study from r²SCAN's energies, in the same gap, has (+1/0) at 7.08 eV; (0/−1) at 9.07 eV.", "At a charge of +1, it has 8 F at 2.10 to 2.14 Å, where Y had 8 F at 2.24 to 2.27 Å. At a charge of 0, with one unpaired electron and 95% of the atoms' spin on one Zr, it has 8 F at 2.20 to 2.23 Å, where Y had 8 F at 2.24 to 2.27 Å. At a charge of −1, it has 8 F at 2.25 to 2.32 Å, where Y had 8 F at 2.24 to 2.27 Å.", "In the study in r²SCAN, the last electron at a charge of −1 is bound hardly more deeply, if at all, than one that traps itself in the perfect crystal, which gains 1.15 eV with its self-interaction avoided. So it may belong or pass to the host, and that charge may not be stable. HSE06 often makes so wide a gap too narrow, by a few tenths of an eV or, in the widest, by over 2 eV, so levels may lie further from one edge or both than is given, and one just inside the true gap may be missed."], "on_the_method": {"known_error": "Twenty donors' levels were 0.13 eV from measured ones on average, but the eight deeper than 0.1 eV were 0.3 off and the worst 1.2."}}, "run_times": {"this_property": ["Our DFT code, r²SCAN single point (14 atoms, 48 k-points): 7 s on 4 vCPUs (AMD EPYC).", "Our DFT code, HSE06 single point with band energies (14 atoms, 36 k-points, bands at 3 k-points): 39 s on 16 vCPUs (AMD EPYC).", "Our DFT code, r²SCAN single point with band energies (14 atoms, 108 k-points, bands at 4 k-points): 11 s on 4 vCPUs (AMD EPYC).", "Our DFT code, r²SCAN DFPT Γ-point phonons, permittivity and Born charges with their ground state (14 atoms, 48 k-points, further k-points of its own for the field's response): 29 s on 16 vCPUs (AMD EPYC).", "pydefect, finite-size charge corrections, 12 runs: 2 to 3 s each on 4 vCPUs, summing to 26 s.", "Its runs, timed or not, include those on the perfect crystal, and the semilocal search for the defect's structures."]}}